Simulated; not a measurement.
{"formula": "Tl4SnS3", "space_group": "P4/ncc", "property": "relaxed structure and formation energy", "method": {"name": "r²SCAN+rVV10", "program": "our DFT code", "known_error": "On layered crystals in our tests, it missed measured formation enthalpies by 0.08 eV per atom and volumes by 1.9% on average. Its competing phases and elements may have used any of our builds. Put on one zero, their energies agreed within 0.13 meV per atom in nine of ten, but about one magnetic run in fifty ended in another state."}, "notes": ["A learned potential took the relaxation's first steps, and DFT finished it. No distortion of lower symmetry was looked for, except any that an order of spins or orbitals brings, so the crystal may be unstable against one.", "The values with spin–orbit coupling rest on a further run, with no atom moved. All the others leave it out. In our tests on six compounds, our DFT code and VASP differed by 0.01 eV per atom on average in the coupling's effect on the formation energy.", "The hull is built from a list of measured and predicted phases of these elements, in the same method. Most of those were relaxed by a learned potential and then loosely by DFT, which in a few left the potential's cell as it was.", "Without spin–orbit coupling, which lowers free atoms of Tl, Pb, Bi and Po, the cohesive energy is too high.", "A label such as S1 counts that element's sites, in the structure's order.", "The formation energy is relative to hcp Tl, grey Sn and orthorhombic S₈.", "Without spin–orbit coupling, a narrow gap in r²SCAN+rVV10 of a compound of Sb, Te, Hg or Tl can be too wide as well as too narrow.", "With spin–orbit coupling a gap in r²SCAN+rVV10 is usually too narrow, so it needn't be nearer the real one than the gap without."], "caution": "Some of these results are doubtful; see the notes after them.", "values": {"formation_energy_eV_per_atom": -0.42, "energy_above_hull_meV_per_atom": 28, "cohesive_energy_eV_per_atom": 3.18, "band_gap_eV": 0.59, "gap_is_direct": false, "least_direct_gap_eV": 0.67, "density_g_per_cm3": 7.89, "volume_Å3_per_atom": 27.15, "magnetic_order": "none", "formation_energy_with_spin_orbit_eV_per_atom": -0.358, "band_gap_with_spin_orbit_eV": 0.46, "least_direct_gap_with_spin_orbit_eV": 0.54, "dimensions_of_bonding": 2, "is_polar": false, "nearest_neighbours_Å": {"Sn–S": 2.51, "Tl–S": 2.87}, "neighbours": {"Tl": "4 S at 2.87 to 3.28 Å, 4 Tl (1 at 3.42, 1 at 3.56 and 2 at 3.69 Å) and 2 Sn at 3.60 and 3.69 Å [1 more S at 3.92 Å]", "Sn": "5 S (1 at 2.51 and 4 at 2.97 Å) and 8 Tl (4 at 3.60 and 4 at 3.69 Å)", "S1": "1 Sn at 2.51 Å and 4 Tl at 3.01 Å", "S2": "6 Tl (2 at 2.87, 2 at 3.23 and 2 at 3.28 Å) and 2 Sn at 2.97 Å"}, "lowest_mixture_of_other_formulas": [{"formula": "Tl2S", "space_group": "P3", "share_of_atoms": 0.562, "formation_energy_eV_per_atom": -0.418, "structure_is_from": "the Materials Project"}, {"formula": "Tl2Sn2S3", "space_group": "C2/c", "share_of_atoms": 0.438, "formation_energy_eV_per_atom": -0.486, "structure_is_from": "the Materials Project"}], "energy_above_that_mixture_meV_per_atom": 28}, "measured": ["Measured: density 7.84 g/cm³ (tetragonal).", "Measured: density 7.85 g/cm³ (directly measured density).", "Measured: volume 27.26 Å³/atom (diffraction)."], "structure": {"origin_choice": 2, "cell": {"a": 7.972, "c": 13.669}, "sites": [["Tl", "16g", 0.0948, 0.6019, 0.1019], ["Sn", "4c", 0.25, 0.25, 0.24], ["S", "4c", 0.25, 0.25, 0.4234], ["S", "8f", 0.0826, 0.9174, 0.25]], "relaxed_in": "r²SCAN+rVV10", "before_relaxation": {"source": "a calculated one from the Materials Project", "space_group": "P4/ncc", "origin_choice": 2, "cell": {"a": 8.144, "c": 14.511}, "sites": [["Tl", "16g", 0.0905, 0.6097, 0.1092], ["Sn", "4c", 0.25, 0.25, 0.24], ["S", "4c", 0.25, 0.25, 0.4147], ["S", "8f", 0.0797, 0.9203, 0.25]]}}, "notes_on_the_results": {"notes": ["With a gap as narrow as this crystal's, r²SCAN+rVV10 can put the wrong valley lowest, as it does in Ge.", "Through its 4 S, Tl shares faces with 1 Tl and 1 Sn, edges with 4 Tl and 1 Sn, and corners with 7 Tl (Tl–S–Tl 89 to 167°) and 2 Sn. Through its 5 S, Sn shares faces with 4 Tl, edges with 4 Tl, and corners with 8 Tl and 4 Sn (Sn–S–Sn 143°).", "The strongest bonds, judged by their lengths, form layers, and the shortest contact between those is Tl–Tl at 3.56 Å.", "Learned potentials relaxed some other structures of this formula and put them higher, and DFT didn't calculate them. The nearest is in space group I4/mcm, and is estimated to lie about 70 meV per atom higher.", "The relaxed crystal is itself among the listed phases, one from the Materials Project, and the Materials Project or the COD lists a sample in its space group.", "No moments survive from a start with parallel spins.", "The band gap is indirect, from Γ to a point near k = (0, 0, 0.33). At their nearest, the two edges' k-points lie 0.15 Å⁻¹ apart. The least direct gap lies at a point near k = (0, 0, 0.33). Here k is in the reciprocal axes of the conventional cell.", "Spin–orbit coupling changes the gap by at most a third, and on average narrows the direct gaps by under a third of the least one, so the bands are taken not to be inverted by it. Its band edges weren't searched for again with spin–orbit coupling, so its gap with that may be too wide."]}, "run_times": {"relaxation_and_ground_state": ["The learned potential PET-MAD, first guess at the structure, which DFT may not use (32 atoms): 13 s on 4 vCPUs (AMD EPYC).", "Our DFT code, r²SCAN+rVV10 single point (32 atoms, 18 k-points, spin-polarised): 11 s on 16 vCPUs (AMD EPYC).", "Our DFT code, r²SCAN+rVV10 single point (32 atoms, 16 k-points): 20 s on 4 vCPUs (AMD EPYC).", "Our DFT code, r²SCAN+rVV10 relaxation, 2 runs (32 atoms): 18 s (75 k-points, 2 steps) and 44 s (36 k-points, 9 steps) on 16 vCPUs (AMD EPYC).", "Our DFT code, r²SCAN+rVV10 single point with band energies, 2 runs (32 atoms, 36 k-points): 20 s (bands at 25 k-points) and 21 s (bands at 12 k-points) on 16 vCPUs (AMD EPYC).", "Our DFT code, r²SCAN+rVV10+SOC single point with band energies, 2 runs (32 atoms, 16 k-points, bands at 12 k-points): 32 to 37 s each on 16 vCPUs (AMD EPYC).", "Together these used 51 vCPU-minutes."]}}